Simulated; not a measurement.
{"formula": "La4AlSn8", "space_group": "Pmm2", "property": "electric field gradients and quadrupole couplings", "method": {"name": "r²SCAN", "program": "dft", "known_error": "In our tests on 74 crystals, 83 quadrupole couplings of various elements lay typically 10% from the measured ones, and within 25% four times in five, though small ones can be far off."}, "notes": ["The gradients are for atoms at rest. Vzz is the tensor's principal value of largest size. A coupling is the size of eQVzz/h, for the isotope's tabulated quadrupole moment Q (Stone, IAEA, INDC(NDS)-0833, 2021). A site's number counts its element's sites in the structure's order.", "Spin–orbit coupling is left out, which can move the gradients at and beside Sn. In our tests it moved some heavy elements' by next to nothing, and Bi's in Bi₂Se₃ by over half."], "caution": "Some of these results are doubtful; see the notes after them.", "values": {"sites": {"La1": {"Vzz_1e21_V_per_m2": -4.11, "asymmetry": 0.52, "isotope": "139La", "quadrupole_coupling_size_MHz": 20.5, "highest_NQR_line_MHz": 4.27}, "La2": {"Vzz_1e21_V_per_m2": -3.05, "asymmetry": 0.25, "isotope": "139La", "quadrupole_coupling_size_MHz": 15.2, "highest_NQR_line_MHz": 3.24}, "La3": {"Vzz_1e21_V_per_m2": -1.9, "asymmetry": 0.08, "isotope": "139La", "quadrupole_coupling_size_MHz": 9.49, "highest_NQR_line_MHz": 2.03}, "La4": {"Vzz_1e21_V_per_m2": -2.8, "asymmetry": 0.81, "isotope": "139La", "quadrupole_coupling_size_MHz": 13.9, "highest_NQR_line_MHz": 2.78}, "Al": {"Vzz_1e21_V_per_m2": 0.22, "asymmetry": 0.66, "Vzz_axis": "along b", "isotope": "27Al", "quadrupole_coupling_size_MHz": 0.776, "highest_NQR_line_MHz": 0.217}, "Sn1": {"Vzz_1e21_V_per_m2": -19.8, "asymmetry": 0.06}, "Sn2": {"Vzz_1e21_V_per_m2": -9.82, "asymmetry": 0.17}, "Sn3": {"Vzz_1e21_V_per_m2": -17.3, "asymmetry": 0.55}, "Sn4": {"Vzz_1e21_V_per_m2": -18.5, "asymmetry": 0.28}, "Sn5": {"Vzz_1e21_V_per_m2": -26.4, "asymmetry": 0.66}, "Sn6": {"Vzz_1e21_V_per_m2": -16.7, "asymmetry": 0.63}, "Sn7": {"Vzz_1e21_V_per_m2": -14.6, "asymmetry": 0.51}, "Sn8": {"Vzz_1e21_V_per_m2": -22.3, "asymmetry": 0.05}}}, "structure": {"cell": {"a": 4.483, "b": 4.635, "c": 18.165}, "sites": [["La", "1a", 0, 0, 0], ["La", "1b", 0, 0.5, 0.4884], ["La", "1c", 0.5, 0, 0.2048], ["La", "1d", 0.5, 0.5, 0.7012], ["Al", "1a", 0, 0, 0.7711], ["Sn", "1a", 0, 0, 0.3503], ["Sn", "1a", 0, 0, 0.6275], ["Sn", "1b", 0, 0.5, 0.1569], ["Sn", "1b", 0, 0.5, 0.8574], ["Sn", "1c", 0.5, 0, 0.5217], ["Sn", "1c", 0.5, 0, 0.8585], ["Sn", "1d", 0.5, 0.5, 0.0522], ["Sn", "1d", 0.5, 0.5, 0.3432]], "relaxed_in": "r²SCAN", "starting_structure": "a calculated one from the Alexandria database"}, "ground_state": {"method": "r²SCAN", "program": "dft", "energy_above_hull_meV_per_atom": 17, "magnetic_order": "none"}, "notes_on_the_results": {"notes": ["At Al, a coarser mesh of k-points changes the gradient by 11%.", "By Löwdin's projections, Al's p orbital along the axis of Vzz holds 0.72 electrons, and the two across it 0.71 each on average. These counts move charge from anions to cations, so they compare only between sites with like neighbours, and to about 0.03 electron. In our tests an imbalance of under 0.2 electron followed the gradient poorly.", "At La1, La2, La3, La4, Sn1, Sn2, Sn3, Sn4, Sn5, Sn6, Sn7 and Sn8, a coarser mesh of k-points may change the gradient by up to a quarter, or by 0.04 × 10²¹ V/m² where it is small.", "Where the asymmetry is near 1, Vzz's sign and axis say little."]}, "run_times": {"this_property": ["r²SCAN single point with electric field gradients, 2 runs (13 atoms): 20 s (224 k-points) and 31 s (504 k-points) on 16 vCPUs (AMD EPYC).", "r²SCAN single point (13 atoms, 224 k-points): 37 s on 16 vCPUs (AMD EPYC).", "Together these used 23 vCPU-minutes."]}}